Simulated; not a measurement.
{"formula": "Mg3MnNi2", "space_group": "Fd-3m", "property": "electric field gradients and quadrupole couplings", "method": {"name": "r²SCAN", "program": "dft", "known_error": "In our tests on 74 crystals, none a known magnet or with a U, 83 quadrupole couplings lay typically 10% from the measured ones, but small ones can be far off, and in four salts with nearly degenerate d orbitals Fe's Mössbauer splittings were mostly 1.6 to 3 times too large."}, "notes": ["The gradients are for atoms at rest. Vzz is the tensor's principal value of largest size. A coupling is the size of eQVzz/h, for the isotope's tabulated quadrupole moment Q (Stone, IAEA, INDC(NDS)-0833, 2021).", "The gradients are those of the magnetic state, whose order, uneven filling of the orbitals or slight distortion can give a site a gradient or an asymmetry that the structure's symmetry forbids. Where it makes a site's atoms differ, the largest is given. An NQR line leaves out the hyperfine field of that order, which would split it.", "The remaining notes are on the crystal's structure and ground state.", "r²SCAN can give a metal moments that are too large, or that the real one lacks, and can choose the wrong order."], "caution": "Some of these results are doubtful; see the notes after them.", "values": {"sites": {"Mg": {"Vzz_1e21_V_per_m2": -1.37, "asymmetry": 0.99, "isotope": "25Mg", "quadrupole_coupling_size_MHz": 6.58, "highest_NQR_line_MHz": 1.74}, "Mn": {"Vzz_1e21_V_per_m2": -4.08, "asymmetry": 0.0, "Vzz_axis": "along ⟨111⟩", "isotope": "55Mn", "quadrupole_coupling_size_MHz": 32.6, "highest_NQR_line_MHz": 9.78}, "Ni": {"Vzz_1e21_V_per_m2": null}}}, "structure": {"origin_choice": 2, "cell": {"a": 11.458}, "sites": [["Mg", "48f", 0.4255, 0.125, 0.125], ["Mn", "16c", 0, 0, 0], ["Ni", "32e", 0.2048, 0.2048, 0.2048]], "relaxed_in": "r²SCAN", "starting_structure": "a calculated one from the Materials Project"}, "ground_state": {"method": "r²SCAN", "program": "dft", "energy_above_hull_meV_per_atom": 0, "magnetic_order": "ferromagnetic", "kind_of_order_is_decided_in_this_method": false}, "notes_on_the_results": {"notes": ["In 10²¹ V/m², Vzz comes out as +0.36 (asymmetry 0.00) at Ni. That isn't given as a value, since it changes much with the k-points.", "Among the atoms of Mn, Vzz lies along 4 different directions.", "By Löwdin's projections, Mn's d orbitals hold 5.83 electrons, and dxy + dx²−y² − (dxz + dyz)/2 − dz² is −0.10, with z along the axis of Vzz. These counts move charge from anions to cations, so they compare only between sites with like neighbours, and to about 0.03 electron. A positive imbalance makes Vzz more positive, but uneven p orbitals, which aren't counted, often outweigh it.", "At Mg, a coarser mesh of k-points may change the gradient by up to a quarter, or by 0.04 × 10²¹ V/m² where it is small.", "Where the asymmetry is near 1, Vzz's sign and axis say little.", "The remaining notes are on the crystal's structure and ground state.", "The magnetic order is undecided, since the lowest states are too close to rank with confidence."]}, "run_times": {"this_property": ["r²SCAN single point with electric field gradients, 2 runs (24 atoms, spin-polarised): 28 s (6×6×6 k-mesh) and 55 s (8×8×8 k-mesh) on 16 vCPUs (AMD EPYC).", "r²SCAN single point (24 atoms, 6×6×6 k-mesh, spin-polarised): 39 s on 16 vCPUs (AMD EPYC).", "Together these used 33 vCPU-minutes."]}}